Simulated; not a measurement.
{"formula": "Zr4InSnC2", "space_group": "P-6m2", "property": "electron–phonon coupling and superconductivity", "method": {"name": "Harmonic phonons and their coupling to the electrons by linear response in PBEsol, with spin–orbit coupling, and then the isotropic Eliashberg equations, with an assumed μ* of 0.13, the conventional value (arXiv:cond-mat/9604124), which we take at the phonons' root mean square energy", "program": "dft", "known_error": "In our tests on 11 heavy superconductors it gave 0.4 to 3.4 times the measured transition temperatures, and typically 0.8 times."}, "notes": ["The mesh of phonons stands for a supercell 13 Å wide. The electrons' smearing of 0.4 eV, with which the phonons were calculated, can hide a weak charge-density wave. For the sums over the Fermi surface, the phonons and their coupling were interpolated onto a much denser mesh.", "A transition temperature of zero means that none was found down to 0.1 K.", "It's in PBEsol since we don't run r²SCAN's linear response with spin–orbit coupling."], "caution": "Some of these results are doubtful; see the notes after them.", "values": {"electron_phonon_coupling_lambda": 0.24, "lambda_by_the_element_that_moves": {"Zr": 0.11, "In": 0.04, "Sn": 0.05, "C": 0.03}, "three_lowest_branches_share_of_lambda_percent": 24, "most_strongly_coupled_share_of_the_zone_that_gives_half_of_lambda_percent": 42, "superconducting_temperature_K": 0.0, "superconducting_temperature_at_other_mu_star_K": {"0.10": 0, "0.16": 0}, "superconducting_temperature_anisotropic_K": 0.0, "sommerfeld_coefficient_with_phonon_enhancement_mJ_per_K2_per_mol_of_formula_units": 7.4, "states_of_both_spins_at_fermi_level_per_eV_per_atom": 0.32, "plasma_energy_eV": 3.7, "root_mean_square_fermi_speed_1e6_m_per_s": 0.54, "coupling_weighted_logarithmic_mean_phonon_energy_meV": 20, "coupling_weighted_root_mean_square_phonon_energy_meV": 31, "lambda_times_mean_square_phonon_energy_meV2": 230, "phonon_energy_below_which_half_of_lambda_lies_meV": 21, "highest_phonon_energy_meV": 73}, "structure": {"cell": {"a": 3.374, "c": 14.809}, "sites": [["Zr", "2g", 0, 0, 0.3365], ["Zr", "2h", "1/3", "2/3", 0.1693], ["In", "1a", 0, 0, 0], ["Sn", "1d", "1/3", "2/3", 0.5], ["C", "2i", "2/3", "1/3", 0.252]], "relaxed_in": "r²SCAN", "starting_structure": "a calculated one from the Open Quantum Materials Database"}, "ground_state": {"method": "r²SCAN", "program": "dft", "energy_above_hull_meV_per_atom": 0, "magnetic_order": "none"}, "notes_on_the_results": {"notes": ["The values aren't for the structure given, but for the one to which it relaxes again in PBEsol without spin–orbit coupling, where its volume is 2.7% smaller.", "With an eighth of the points on the mesh for the Fermi surface, λ comes out 3% higher. The full mesh's density of states is within 3% of the converged one. The phonons' own mesh wasn't refined. At q = (0, 0, 0.5) and q = (0.5, 0, 0.5) in the reciprocal axes of the cell that is given, where a distortion would double the primitive cell, the phonons are merely interpolated, so an instability there could be missed."]}, "run_times": {"this_property": ["PBEsol single point, 2 runs (8 atoms): 7 s (98 k-points) and 19 s (900 k-points) on 4 vCPUs (Intel Xeon).", "PBEsol relaxation (8 atoms, 363 k-points, 6 steps): 21 s on 4 vCPUs (Intel Xeon).", "PBEsol+SOC DFPT electron–phonon coupling with its ground state, Boltzmann resistivity and Eliashberg equations (8 atoms, 128 k-points, 16-point q-mesh, 3,456-point fine k- and q-mesh): 53 min on 60 vCPUs (Intel Xeon).", "Together these used 53 vCPU-hours."]}}